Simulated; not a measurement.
{"formula": "RuIrP", "space_group": "F-43m", "property": "Mössbauer parameters", "of": {"nucleus": "193Ir"}, "method": {"name": "r²SCAN", "program": "dft", "known_error": "In our tests its isomer shifts missed 7 measured ones by 0.12 mm/s on average, of a range of 2.5, but none was in an alloy."}, "notes": ["The parameters are for atoms at rest. They are calculated with harder PAW data than usual. Velocities are for the γ ray of 73 keV.", "The isomer shift is against Ir metal, from the density at the nucleus by a straight line that is fitted to the measured shifts of 7 sites. So few sites make the known error itself unsure, and five of them are complex ions, which we calculated in salts of our own choice.", "The values leave out spin–orbit coupling."], "structure": {"cell": {"a": 5.528}, "sites": [["Ru", "4a", 0, 0, 0], ["Ir", "4b", 0.5, 0.5, 0.5], ["P", "4c", 0.25, 0.25, 0.25]], "relaxed_in": "r²SCAN", "starting_structure": "a calculated one from the Alexandria database"}, "values": {"sites": {"Ir": {"isomer_shift_mm_per_s": -0.61, "quadrupole_splitting_mm_per_s": 0}}}, "ground_state": {"method": "r²SCAN", "program": "dft", "energy_above_hull_meV_per_atom": 50, "magnetic_order": "none"}, "notes_on_the_results": {"notes": ["By Löwdin's projections, Ir's d orbitals hold 8.07 electrons. These counts move charge from anions to cations, so they compare only between sites with like neighbours, and to about 0.03 electron."]}, "run_times": {"this_property": ["r²SCAN single point with electric field gradients, 2 runs (3 atoms, 800 eV cutoff): 31 s (21×21×21 k-mesh) and 62 s (29×29×29 k-mesh) on 4 vCPUs (AMD EPYC).", "r²SCAN single point (3 atoms, 17×17×17 k-mesh): 8 s on 4 vCPUs (AMD EPYC).", "Together these used 6.7 vCPU-minutes."]}}